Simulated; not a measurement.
{"formula": "Y2Co5Si4", "space_group": "Fmmm", "property": "Bader charges", "method": {"name": "r²SCAN, with Bader's analysis of the density", "program": "our DFT code", "known_error": "In our tests on over 100 crystals, our DFT code's and VASP's mean charges of an element differed by 0.01 e in the median, and by about 0.3 e at most, in perchlorates, where our DFT code's match a calculation with all the electrons."}, "notes": ["Sites are numbered by element in the order of the structure's list, and are given only where an element's atoms differ by 0.05 e or more.", "A Bader charge is not an oxidation state: in a salt it's usually smaller, and in an alloy it also counts how the atoms share the space.", "Our own script averages the atoms' charges, and gives any maximum of the density on a bond between two like atoms of a non-metal or metalloid to those atoms.", "Electrons between the atoms, as in an electride, count as an atom's unless the density has a maximum there.", "The remaining notes are on the crystal's structure and ground state.", "r²SCAN puts the magnetic metals Cr, Fe and Co too low in energy beside many of their compounds, so one that has been made can seem unstable, most of all where that element is among its competing phases."], "caution": "The crystal's structure or ground state is in some doubt; see the notes after the results.", "structure": {"cell": {"a": 5.333, "b": 9.181, "c": 12.857}, "sites": [["Y", "8i", 0, 0, 0.3672], ["Co", "4a", 0, 0, 0], ["Co", "8e", 0.25, 0.25, 0], ["Co", "8f", 0.25, 0.25, 0.25], ["Si", "16m", 0, 0.1505, 0.1331]], "relaxed_in": "r²SCAN", "starting_structure": "a calculated one from the Alexandria database"}, "values": {"mean_charges_e": {"Y": 1.74, "Co": -0.79, "Si": 0.12}, "charges_of_unlike_sites_e": {"Co1": -1.05, "Co2": -0.46, "Co3": -1.0}, "mean_basin_volumes_Å3": {"Y": 14.6, "Co": 14.7, "Si": 13.7}}, "ground_state": {"method": "r²SCAN", "program": "our DFT code", "energy_above_hull_meV_per_atom": 106, "magnetic_order": "antiferromagnetic"}, "notes_on_the_results": {"notes": ["The remaining notes are on the crystal's structure and ground state.", "DFT often gives a metal weak moments that the real one lacks, so this one's may not be real.", "Against the structure on which the magnetic orders were first compared, the lowest one's relaxation strains the crystal by up to 1.4% and shifts atoms by up to 0.05 Å."]}, "run_times": {"this_property": ["Our DFT code, r²SCAN single point with Bader charges (11 atoms, 576 k-points, spin-polarised): 63 s on 16 vCPUs (AMD EPYC)."]}}